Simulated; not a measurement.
{"formula": "BaCu3InS4", "space_group": "Ama2", "property": "Raman spectrum", "method": {"name": "harmonic modes at Γ, from force constants, Born charges and Raman tensors by perturbation theory in r²SCAN, with Placzek's formula for a powder's areas at 532 nm and 300 K, off resonance", "program": "The DFT code, with our own scripts for the modes, their symmetries and their areas", "known_error": "In our tests on 40 insulators, half of 110 measured Raman lines were met within 1.4%, and nine in ten within 7%; the line of largest area was the one that is measured strongest in 8 of 10 crystals (whose spectra we took from memory), and no efficiency was set against a measured one."}, "notes": ["Strongest means of largest area. Widths aren't calculated, and a narrow line may stand taller.", "Only a few kinds of bond are examined in naming a mode's motion, so it may also stretch others.", "Copper's filled 3d levels lie too high in r²SCAN, which often makes the gap far too narrow, so the electrons' response may be several times too large.", "Stability away from Γ wasn't calculated.", "The remaining notes are on the crystal's structure and ground state.", "r²SCAN puts Cu's and Ag's filled d levels too high, so such a compound's gap is typically 0.6 to 1.1 eV too narrow, and can close."], "caution": "Some of these results are doubtful; see the notes after them.", "values": {"lines_allowed_by_symmetry": 51, "strongest_line_cm-1": 304, "strongest_line_percent_of_area": 38, "strongest_line_efficiency_1e-9_per_cm_per_sr": 3500, "total_efficiency_1e-9_per_cm_per_sr": 9200, "lines": [{"frequency_cm-1": 14, "symmetry": "B1", "area_percent_of_strongest": null, "kinetic_energy_and_motion": "Cu 89%"}, {"frequency_cm-1": 21, "symmetry": "A2", "area_percent_of_strongest": null, "kinetic_energy_and_motion": "Cu 93%"}, {"frequency_cm-1": 44, "symmetry": "A1", "area_percent_of_strongest": null, "kinetic_energy_and_motion": "Cu 41%, In 31%, S 15%"}, {"frequency_cm-1": 52, "symmetry": "B2", "area_percent_of_strongest": 2, "kinetic_energy_and_motion": "Cu 71%, In 17%"}, {"frequency_cm-1": 64, "symmetry": "A1", "area_percent_of_strongest": 9, "kinetic_energy_and_motion": "Cu 71%, In 15%"}, {"frequency_cm-1": 66, "symmetry": "A2", "area_percent_of_strongest": "<1", "kinetic_energy_and_motion": "Ba 86%"}, {"frequency_cm-1": 69, "symmetry": "B2", "area_percent_of_strongest": 4, "kinetic_energy_and_motion": "In 43%, Cu 22%, S 22%"}, {"frequency_cm-1": 70, "symmetry": "B1", "area_percent_of_strongest": "<1", "kinetic_energy_and_motion": "Cu 71%"}, {"frequency_cm-1": 70, "symmetry": "A2", "area_percent_of_strongest": 2, "kinetic_energy_and_motion": "Cu 70%, In 20%"}, {"frequency_cm-1": 78, "symmetry": "B2", "area_percent_of_strongest": 5, "kinetic_energy_and_motion": "Cu 66%"}, {"frequency_cm-1": 84, "symmetry": "B1", "area_percent_of_strongest": 3, "kinetic_energy_and_motion": "Ba 75%"}, {"frequency_cm-1": 85, "symmetry": "A2", "area_percent_of_strongest": "<1", "kinetic_energy_and_motion": "Cu 43%, In 41%"}, {"frequency_cm-1": 85, "symmetry": "A1", "area_percent_of_strongest": 3, "kinetic_energy_and_motion": "Cu 64%, In 22%"}, {"frequency_cm-1": 85, "symmetry": "B1", "area_percent_of_strongest": "<1", "kinetic_energy_and_motion": "In 34%, Ba 33%, Cu 23%"}, {"frequency_cm-1": 94, "symmetry": "A1", "area_percent_of_strongest": 4, "kinetic_energy_and_motion": "Ba 35%, In 29%, Cu 27%"}, {"frequency_cm-1": 97, "symmetry": "B2", "area_percent_of_strongest": 1, "kinetic_energy_and_motion": "Cu 63%, In 20%"}, {"frequency_cm-1": 98, "symmetry": "A2", "area_percent_of_strongest": "<1", "kinetic_energy_and_motion": "Cu 83%"}, {"frequency_cm-1": 100, "symmetry": "A1", "area_percent_of_strongest": 11, "kinetic_energy_and_motion": "Cu 72%"}, {"frequency_cm-1": 104, "symmetry": "B2", "area_percent_of_strongest": 4, "kinetic_energy_and_motion": "Cu 39%, Ba 38%"}, {"frequency_cm-1": 109, "symmetry": "B2", "area_percent_of_strongest": "<1", "kinetic_energy_and_motion": "Ba 73%, Cu 22%"}, {"frequency_cm-1": 114, "symmetry": "B1", "area_percent_of_strongest": 1, "kinetic_energy_and_motion": "Cu 57%, Ba 28%"}, {"frequency_cm-1": 116, "symmetry": "A2", "area_percent_of_strongest": "<1", "kinetic_energy_and_motion": "Cu 68%, S 24%"}, {"frequency_cm-1": 116, "symmetry": "A1", "area_percent_of_strongest": 4, "kinetic_energy_and_motion": "Cu 68%, S 18%"}, {"frequency_cm-1": 124, "symmetry": "B2", "area_percent_of_strongest": "<1", "kinetic_energy_and_motion": "Cu 47%, Ba 21%, In 17%"}, {"frequency_cm-1": 130, "symmetry": "B1", "area_percent_of_strongest": "<1", "kinetic_energy_and_motion": "Cu 85%"}, {"frequency_cm-1": 136, "symmetry": "A1", "area_percent_of_strongest": "<1", "kinetic_energy_and_motion": "Cu 55%, In 25%, S 20%"}, {"frequency_cm-1": 143, "symmetry": "B2", "area_percent_of_strongest": "<1", "kinetic_energy_and_motion": "Cu 73%, In 16%"}, {"frequency_cm-1": 176, "symmetry": "A2", "area_percent_of_strongest": "<1", "kinetic_energy_and_motion": "S 95%"}, {"frequency_cm-1": 177, "symmetry": "B1", "area_percent_of_strongest": 4, "kinetic_energy_and_motion": "S 85%"}, {"frequency_cm-1": 201, "symmetry": "A2", "area_percent_of_strongest": "<1", "kinetic_energy_and_motion": "S 89%; stretches Cu–S"}, {"frequency_cm-1": 202, "symmetry": "B1", "area_percent_of_strongest": 3, "kinetic_energy_and_motion": "S 91%; stretches Cu–S"}, {"frequency_cm-1": 204, "symmetry": "A1", "area_percent_of_strongest": 4, "kinetic_energy_and_motion": "S 86%"}, {"frequency_cm-1": 209, "symmetry": "B2", "area_percent_of_strongest": 1, "kinetic_energy_and_motion": "S 75%, Cu 18%; stretches Cu–S"}, {"frequency_cm-1": 228, "symmetry": "A2", "area_percent_of_strongest": "<1", "kinetic_energy_and_motion": "S 93%; stretches Cu–S"}, {"frequency_cm-1": 236, "symmetry": "A1", "area_percent_of_strongest": 9, "kinetic_energy_and_motion": "S 72%; stretches Cu–S"}, {"frequency_cm-1": 238, "symmetry": "B2", "area_percent_of_strongest": 2, "kinetic_energy_and_motion": "S 72%, Cu 15%"}, {"frequency_cm-1": 240, "symmetry": "B1", "area_percent_of_strongest": 1, "kinetic_energy_and_motion": "S 79%, Cu 17%; stretches Cu–S"}, {"frequency_cm-1": 259, "symmetry": "A1", "area_percent_of_strongest": 10, "kinetic_energy_and_motion": "S 76%, Cu 17%; stretches Cu–S"}, {"frequency_cm-1": 259, "symmetry": "A2", "area_percent_of_strongest": "<1", "kinetic_energy_and_motion": "S 80%, Cu 18%; stretches Cu–S"}, {"frequency_cm-1": 261, "symmetry": "B2", "area_percent_of_strongest": 6, "kinetic_energy_and_motion": "S 89%; stretches Cu–S"}, {"frequency_cm-1": 263, "symmetry": "A1", "area_percent_of_strongest": 7, "kinetic_energy_and_motion": "S 86%; stretches Cu–S"}, {"frequency_cm-1": 274, "symmetry": "B1", "area_percent_of_strongest": 9, "kinetic_energy_and_motion": "S 93%; stretches Cu–S"}, {"frequency_cm-1": 293, "symmetry": "B2", "area_percent_of_strongest": 2, "kinetic_energy_and_motion": "S 89%; stretches Cu–S"}, {"frequency_cm-1": 295, "symmetry": "B1", "area_percent_of_strongest": 6, "kinetic_energy_and_motion": "S 89%; stretches Cu–S"}, {"frequency_cm-1": 300, "symmetry": "A2", "area_percent_of_strongest": "<1", "kinetic_energy_and_motion": "S 87%; stretches Cu–S"}, {"frequency_cm-1": 301, "symmetry": "B2", "area_percent_of_strongest": 4, "kinetic_energy_and_motion": "S 97%"}, {"frequency_cm-1": 304, "symmetry": "A1", "area_percent_of_strongest": 100, "kinetic_energy_and_motion": "S 95%; stretches Cu–S"}, {"frequency_cm-1": 319, "symmetry": "A1", "area_percent_of_strongest": 20, "kinetic_energy_and_motion": "S 84%; stretches Cu–S"}, {"frequency_cm-1": 326, "symmetry": "B2", "area_percent_of_strongest": 4, "kinetic_energy_and_motion": "S 86%; stretches Cu–S"}, {"frequency_cm-1": 329, "symmetry": "B2", "area_percent_of_strongest": 3, "kinetic_energy_and_motion": "S 81%, In 16%; stretches Cu–S"}, {"frequency_cm-1": 337, "symmetry": "A1", "area_percent_of_strongest": 6, "kinetic_energy_and_motion": "S 86%"}], "optical_modes_by_where_symmetry_allows_them": {"Raman": "11A2", "Raman and infrared": "14A1 + 11B1 + 15B2"}, "mean_electronic_permittivity": 7.15}, "structure": {"cell": {"a": 10.557, "b": 10.763, "c": 6.684}, "sites": [["Ba", "4a", 0, 0, 0], ["Cu", "4b", 0.25, 0.1126, 0.2976], ["Cu", "8c", 0.1234, 0.2136, 0.5879], ["In", "4b", 0.25, 0.3653, 0.0888], ["S", "4b", 0.25, 0.0754, 0.7508], ["S", "4b", 0.25, 0.4056, 0.7296], ["S", "8c", 0.0738, 0.248, 0.2547]], "relaxed_in": "r²SCAN", "starting_structure": "a calculated one from the Open Quantum Materials Database"}, "ground_state": {"method": "r²SCAN", "program": "dft", "energy_above_hull_meV_per_atom": 12, "magnetic_order": "none"}, "notes_on_the_results": {"notes": ["Its lines under 50 cm⁻¹ aren't counted among the strongest, in the shares or in the efficiencies. They lie close to the laser's own line, and their areas go nearly as the inverse square of an unsure frequency. As calculated, and in percent of the strongest line above 50 cm⁻¹, those areas are 281 at 14, 135 at 21 and 17 at 44 cm⁻¹.", "In the vibration at 304 cm⁻¹, with the largest move of an atom taken as 0.1 Å, the first-order changes of length include −0.06 to +0.07 Å for Cu–S (2.27 to 2.64 Å long, and changing most at 2.40), −0.11 to −0.01 Å for In–S (2.44 to 2.51 Å long, and changing most at 2.44) and +0.01 to +0.05 Å for Ba–S (3.22 to 3.26 Å long, and changing most at 3.22).", "For the three strongest lines above 50 cm⁻¹, the sites with at least 15% of the kinetic energy are: S3 (53%) and S2 (41%) in the A1 line at 304 cm⁻¹; S1 (54%) and S2 (20%) in the A1 line at 319 cm⁻¹; Cu2 (41%) and Cu1 (30%) in the A1 line at 100 cm⁻¹. An element's sites are numbered in the structure's order.", "With a least direct gap of only 1.22 eV in r²SCAN, the Raman strengths are rough, and in our test a gap of 1.2 eV gave ZnO the wrong strongest line. They grow fast as a gap narrows, so any error in the gap shows in them, and a laser of 2.33 eV that is near the real gap, or above it, gives other strengths, by resonance.", "The lowest frequency is too near zero to tell whether the crystal would distort, since for such a vibration a real one under 20 cm⁻¹ can't be told from an imaginary one.", "Polar modes are given at their transverse frequencies, with only the Raman area that is scattered within about 15 cm⁻¹ of those. Their longitudinal and oblique waves scatter at other frequencies, up to 344 cm⁻¹, and are left out of the lines, the total and the shares."]}, "run_times": {"this_property": ["r²SCAN DFPT Γ-point phonons, permittivity and Born charges with their ground state (18 atoms, 75 k-points, further k-points of its own for the field's response): 4.4 min on 16 vCPUs (AMD EPYC).", "r²SCAN DFPT Γ-point phonons with their ground state (18 atoms, 256 k-points): 5.2 min on 16 vCPUs (AMD EPYC).", "r²SCAN DFPT Raman tensors and χ⁽²⁾ with their ground state (18 atoms, 48 k-points, 320-point k-mesh for the density and further k-points of its own for the field's response): 10 min on 16 vCPUs (AMD EPYC).", "Together these used 5.2 vCPU-hours."]}}